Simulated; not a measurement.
{"formula": "ZrOS", "space_group": "P2_13", "property": "point defect", "of": {"defect": "S on O's site"}, "method": {"name": "r²SCAN supercell at one k-point, searched from several starting structures in PBEsol, relaxed in VASP, given its energies by single points in our DFT code, corrected for its size, and set against HSE06's band edges", "program": "VASP 6.6.1 for the supercells' structures, with our DFT code for their energies, our DFT code for the band edges and the permittivity, and pydefect 0.10.1 for the correction", "known_error": "This sort of defect wasn't checked systematically, but donors' levels deeper than 0.1 eV were 0.4 eV from measured ones on average, and anion vacancies' 0.6 eV; formation energies were 0.5 eV off for Schottky and Frenkel pairs, nearly all in halides, and a like calculation of neutral oxygen vacancies was 0.8 eV off. All those tests but the oxygen vacancies' had VASP's energies for the supercells, and not our DFT code's. The cells weren't relaxed again in our DFT code, which would usually change the energies only slightly. A capture's relaxation and emission peak are more sensitive to that."}, "notes": ["The remaining notes are on the crystal's structure and ground state.", "The gap in r²SCAN is typically 20 to 30% too narrow, by our tests."], "values": {"host_band_gap_eV": 3.54, "stable_charges": null, "transition_levels": [{"charges": "+4/+2", "above_valence_band_eV": null, "below_conduction_band_eV": null}, {"charges": "+2/+1", "above_valence_band_eV": null, "below_conduction_band_eV": null}, {"charges": "+1/0", "above_valence_band_eV": 0.84, "below_conduction_band_eV": 2.7}], "formation_energy_with_fermi_level_at_valence_band_top_eV": {"+4": null, "+3": 0.12, "+2": -0.09, "+1": 0.69, "0": 1.54, "-1": 5.12}, "formation_energy_with_fermi_level_in_mid_gap_eV": 1.54, "growth_for_these_energies": {"favours_the_defect": "most", "chemical_potentials_from_elements_at_0_K_eV": {"S": -0.29, "O": -3.31}, "in_equilibrium_with": ["solid ZrS₂ from the Materials Project"]}, "opposite_growth": {"chemical_potentials_from_elements_at_0_K_eV": {"S": -0.11, "O": -2.94}, "in_equilibrium_with": ["solid ZrO₂ from the Materials Project"], "adds_to_formation_energy_eV": 0.18}, "unpaired_electrons": {"+4": null, "+2": 0, "+1": 1, "0": 0}, "capture_of_a_carrier": {"charge_before": 1, "captures": "electron", "zero_phonon_line_eV": 2.7, "relaxation_energy_eV": null, "mean_phonon_energy_meV": null, "huang_rhys_factor": null, "classical_barrier_to_nonradiative_capture_eV": null, "emission_peak_if_radiative_eV": null, "emission_width_at_300_K_eV": null}}, "structure": {"cell": {"a": 5.723}, "sites": [["Zr", "4a", 0.3213, 0.3213, 0.3213], ["O", "4a", 0.905, 0.905, 0.905], ["S", "4a", 0.5821, 0.5821, 0.5821]], "relaxed_in": "r²SCAN", "starting_structure": "a measured one from the Crystallography Open Database"}, "ground_state": {"method": "r²SCAN", "program": "our DFT code", "energy_above_hull_meV_per_atom": 0, "magnetic_order": "none"}, "notes_on_the_results": {"notes": ["Charges from +4 to −2 were calculated, in a supercell of 48 atoms whose images lie 9.9 Å apart. There, at one mean-value k-point, away from Γ, VASP relaxed 22 defect structures with PBEsol, and then, with r²SCAN, the best at each charge that the defect held. A relaxation stops, often at its first step in the second functional, once it is predicted to gain under 4 meV more in the first or 8 meV in the second, and that gain is counted. One that runs out of steps may have up to 50 meV left. The size correction (after Kumagai and Oba) uses a static permittivity of 16.9.", "Aligned by the mean electrostatic potential, HSE06's valence-band top lies 0.42 eV below r²SCAN's, and its conduction-band bottom 0.27 eV above r²SCAN's, whose gap is 2.85 eV with the supercell's settings. Unless it is said below, a deep level stays put while those edges move, so its depth changes by that edge's shift.", "The formation energies and levels are from single points in our DFT code with r²SCAN, at the same k-point, on the structures that VASP relaxed: the perfect cell's and the defect's at charges of +4, +3, +2, +1, 0 and −1. The elements' energies are our DFT code's too, as the chemical potentials are. The structures, the spins, the orbitals that decide which states count and the relaxation that follows a capture are VASP's. So are r²SCAN's own gap and band edges above.", "No negative state was found to be stable in the gap (though the crossing (0/−1) lies only 0.05 eV inside the conduction band).", "At a charge of 0, it has 3 Zr at 2.39 Å, where O had 3 Zr at 2.09 Å. At a charge of +1, with one unpaired electron and 41% of the atoms' spin on one S, it has 3 Zr at 2.47 Å and 3 S at 2.86 to 2.90 Å, where O had 3 Zr at 2.09 Å, and lies 0.4 Å off the site. At a charge of +2, it has 1 S at 2.09 Å and 2 Zr at 2.47 to 2.51 Å, where O had 3 Zr at 2.09 Å (of which 1 Zr is now 2.64 Å away), and lies 0.7 Å off the site. At a charge of +4, it has 2 S at 2.05 to 2.08 Å, where O had 3 Zr at 2.09 Å (of which 3 Zr are now 2.61 to 3.57 Å away), and lies 1.4 Å off the site, and one Zr atom has moved 1.2 Å away from the defect's site.", "At a charge of +1 the defect can capture an electron from the conduction-band bottom, which frees 2.70 eV. The energy that the atoms then give to phonons is too sensitive to the small forces that were left on the initial structure, so it isn't given, and nor is what follows from it. Any error in HSE06's gap passes into these energies.", "O₂ is taken as no richer than at 1000 K and 1 bar, and all else is at 0 K. With the Fermi level near enough to the valence-band top its energy is below zero, so it would form until it had pushed the Fermi level back.", "At a charge of −1, where it isn't stable, the last carriers may be the band's own, which only so small a cell holds near the defect. The size correction reaches 2.2 eV, so the energy at a charge of +4 is less sure. The charge +1 came out stable by no more than this method's error, so it may not be stable at all. No charge more positive than +4 was calculated, though it may reach one, so a level may be missing, and the formation energy too high. An electron that might trap itself beside it wasn't sought. Only the nearest neighbours are listed, so longer bonds may be left out. HSE06 often makes so wide a gap too narrow, by a few tenths of an eV or, in the widest, by over 2 eV, so levels may lie further from one edge or both than is given, and one just inside the true gap may be missed. The edges' error also passes into the formation energies of charged states, and of those with a shallow or localised carrier.", "With two or more holes, this defect may have a lower structure than the search found, since the atoms around it can then bond or move in more ways than were tried. So the values that this is likeliest to change aren't given, and the others are for the structures that were found.", "The remaining notes are on the crystal's structure and ground state.", "An estimate puts this formula's other structure higher. It rests on a stored DFT result in our DFT code's r²SCAN+rVV10, shifted by a fit to the scale of our DFT code's r²SCAN. Only the shift depends on a structure that a learned potential relaxed."]}, "run_times": {"this_property": ["Our DFT code, r²SCAN single point, 8 runs: from 7 s (12 atoms, 54 k-points) to 43 s (48 atoms, 1 k-point, spin-polarised, charged cell) on 4 vCPUs, summing to 3.4 min.", "Our DFT code, HSE06 single point with band energies (12 atoms, 54 k-points, bands at 3 k-points): 35 s on 16 vCPUs (AMD EPYC).", "Our DFT code, r²SCAN single point with band energies (12 atoms, 5×5×5 k-mesh, bands at 4 k-points): 8 s on 4 vCPUs (AMD EPYC).", "Our DFT code, r²SCAN DFPT Γ-point phonons, permittivity and Born charges with their ground state (12 atoms, 54 k-points, further k-points of its own for the field's response): 15 s on 16 vCPUs (AMD EPYC).", "pydefect, finite-size charge corrections, 28 runs: 2 s each on 4 vCPUs, summing to 56 s.", "Its runs, timed or not, include those on the perfect crystal, and any on an element, but not those behind its hull of competing phases."]}}